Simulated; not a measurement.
{"material": "amorphous SiO₂/largely crystalline HfO₂ with an oxide layer of 50% Ge and 50% Sr, at 3.6×10¹⁴ cations/cm²", "family": "thinner and thicker dipole layers between amorphous silica and largely crystalline hafnia", "design": {"dopant": "Sr", "codopant": "Ge", "share": 50, "cations": 4}, "added_cations_1e14_per_cm2": {"Ge": 1.81, "Sr": 1.81}, "method": "Learned potentials made this structure. NEP89 quenched the two films, and PET-MAD relaxed them, and then, with every mass set to 25 u, melted the middle of the stack at 5000 K, held it at 3200 K for 4.5 ps, cooled it to 1400 K in 9 ps and then to 100 K, and relaxed it. r²SCAN at 500 eV (PAW, Γ point, dipole correction) then relaxed it for up to 12 steps, towards 0.12 eV/Å. Atoms tagged 0 stayed where the potentials put them, and those tagged 2 moved as one body. The undoped stacks' and crystalline oxides' values were calculated beforehand in the DFT code, with the same PAW files. A threshold shift is the vacuum step of a blank, which is the same stack with a layer of HfO₂, less this stack's. The blank's layer has as many cations as this one. What HSE06 adds to the blank is taken from a blank with eight. No cell was tested for whether bonds still join the silica to the hafnia.", "check_against_measurements": "At this dose the method failed its check. With La, Al and Y, mean shifts from the blank were 0.165 V off, where predicting no shift gives 0.166, though the three came out in the measured order. From the stack with no layer, which wasn't the check's zero, they were 0.05 V off. The measured values were interpolated or scaled from other doses, and the other elements and quantities are unchecked at this one. No measured shift was compared for Ge. Measured with Sr alone, in other stacks: the most negative of five caps of unknown dose (Kirsch et al., Applied Physics Letters, 2008), whose shifts were 0.25 to 0.6 V in size (Sivasubramani et al., VLSI Symposium 2007).", "limits": "There is no silicon channel, gate metal or fixed charge, and the layer was put at the interface by hand. The potentials have no explicit long-range electrostatics. PET-MAD's energies favour large dipoles more than r²SCAN's do, so it probably exaggerates differences between layers. The slab's free faces can set its gap. The melt's height is fixed by an assumed volume for each oxide, which the added thickness mostly repeats.", "note": "This is one small glass. Its step scatters from glass to glass by 0.6 to 1.2 V, depending on the layer, so only the mean of many is a prediction. A state's shares are as the DFT code divides it among the atoms, and another division would give other shares.", "zero_of_the_shifts": "The blank only adds HfO₂ to HfO₂, which should shift nothing, yet its vacuum step lies 0.21 ± 0.05 V from that of the stack with no layer, for an unknown cause. So the zero of these shifts is unsure by about that much, and those from the blank were mostly more negative than the measured ones.", "threshold_shift_of_all_cells_V": {"mean": -0.44, "standard_error": 0.072, "cells": 128, "mean_from_the_stack_with_no_layer": -0.226}, "r2SCAN": {"vacuum_step_hafnia_less_silica_eV": -1.062, "slab_gap_eV": 3.717, "highest_filled_state_shares": {"O": 0.95, "Si": 0.0, "Hf": 0.03, "Ge": 0.01, "Sr": 0.01}, "lowest_empty_state_shares": {"O": 0.5, "Si": 0.0, "Hf": 0.43, "Ge": 0.05, "Sr": 0.02}, "threshold_shift_V": -0.329, "largest_force_left_eV_per_angstrom": 0.103, "dopants": {"Ge": {"effective_coordination_number": 3.95, "oxygen_bond_angstrom": 1.766, "share_of_its_oxygens_on_Si": 0.12, "share_of_its_oxygens_on_Hf": 0.88}, "Sr": {"effective_coordination_number": 5.98, "oxygen_bond_angstrom": 2.626, "share_of_its_oxygens_on_Si": 0.47, "share_of_its_oxygens_on_Hf": 0.73}}, "Si_O_Si_bridges": 45, "oxygens_on_one_Si": 7, "O_O_bonds": 0}, "structure_from_the_learned_potentials": {"cell_angstrom": [10.5, 10.5, 28.0], "elements": "O O O O O O O O O O Si O O Si O Si O Si Si Si O O Si O Si Si O O O O O O O O O Si Si Si Si O O O O Si Si Si Si O O O O O O Si O Si Si Si O Si Si O O O Si O O O O O O O O O Hf O O Hf O O O O Hf Hf O Hf Hf O O O O O O O Hf Hf Hf O O O Hf O O O O Hf O O O O O Hf Hf O O O O Hf O O O Hf Hf O O Hf Hf O O O Hf O Hf O O Hf Hf O Hf O Hf O O O O Ge O Ge O O Sr O O Sr", "tags": "1111110101100110011011001100011111101000000011001010110101000101010000002122121222221111211211111221122111122212122222112121221122222111112122111111111111", "positions_angstrom": [[5.805, 2.294, 15.541], [2.916, 6.944, 12.332], [9.177, 8.008, 12.728], [1.33, 0.527, 9.997], [9.61, 4.833, 11.007], [1.491, 4.901, 11.934], [4.453, 9.65, 6.771], [8.82, 9.813, 14.647], [8.537, 1.467, 6.322], [8.608, 7.199, 10.395], [1.991, 6.267, 11.201], [7.376, 3.233, 5.009], [0.946, 4.693, 7.011], [3.827, 2.142, 12.657], [5.828, 0.02, 10.521], [6.876, 3.673, 8.932], [5.668, 2.308, 6.534], [5.551, 10.117, 12.027], [1.661, 2.095, 10.343], [7.638, 4.477, 6.05], [7.378, 4.815, 9.924], [6.964, 2.128, 9.441], [7.037, 1.801, 5.794], [3.736, 7.984, 8.83], [7.847, 9.293, 15.898], [10.454, 10.291, 9.538], [4.227, 7.091, 6.423], [0.634, 2.072, 6.602], [2.06, 8.692, 6.904], [7.319, 7.984, 14.777], [5.105, 3.203, 12.745], [3.005, 5.913, 9.926], [6.94, 9.609, 12.684], [9.728, 9.646, 10.848], [0.697, 7.275, 11.008], [10.15, 5.696, 7.034], [9.744, 8.037, 11.206], [1.544, 3.213, 7.34], [5.978, 0.838, 9.181], [6.539, 0.26, 5.417], [0.088, 8.867, 8.736], [5.784, 6.479, 8.399], [7.687, 3.846, 7.548], [4.573, 2.698, 7.66], [4.476, 7.352, 12.28], [4.466, 6.681, 9.474], [0.469, 8.68, 7.154], [9.09, 5.178, 5.909], [5.194, 6.797, 10.921], [5.279, 3.87, 8.574], [4.428, 8.965, 12.105], [10.352, 9.984, 6.379], [3.088, 2.172, 11.156], [8.067, 8.814, 13.573], [9.738, 0.863, 8.509], [0.095, 4.037, 11.978], [5.798, 6.813, 6.792], [8.762, 5.659, 9.942], [4.536, 1.378, 8.616], [9.944, 0.983, 6.908], [3.575, 8.362, 7.241], [5.135, 7.125, 13.695], [6.461, 5.6, 5.963], [6.428, 10.118, 15.847], [6.073, 9.755, 6.634], [4.73, 0.735, 12.864], [9.519, 5.755, 8.528], [6.605, 8.215, 6.482], [3.15, 3.108, 6.999], [6.627, 10.364, 8.049], [1.504, 2.949, 8.928], [10.481, 7.232, 6.637], [4.664, 1.38, 21.174], [10.05, 5.988, 15.451], [1.162, 8.101, 22.563], [1.16, 9.355, 20.98], [6.551, 7.956, 19.166], [6.411, 5.516, 21.463], [9.852, 0.112, 19.312], [1.164, 6.63, 21.176], [6.41, 4.142, 22.933], [8.158, 9.357, 20.98], [9.912, 5.518, 21.463], [4.664, 2.849, 22.565], [9.748, 2.848, 16.006], [1.164, 4.307, 18.861], [9.74, 1.517, 17.477], [1.269, 5.786, 17.445], [8.161, 6.632, 21.173], [6.897, 4.731, 14.684], [2.732, 0.139, 19.379], [1.165, 4.104, 20.983], [6.337, 10.488, 19.004], [2.893, 8.094, 18.525], [2.945, 1.306, 17.833], [8.131, 9.144, 18.89], [9.771, 6.695, 17.358], [2.914, 1.702, 22.991], [2.911, 4.143, 22.942], [0.468, 2.599, 11.334], [8.253, 4.079, 18.843], [9.907, 1.703, 22.99], [2.914, 6.953, 22.991], [6.484, 4.914, 19.389], [2.824, 2.304, 13.868], [5.294, 6.37, 15.601], [1.071, 0.499, 17.374], [6.411, 9.393, 22.938], [8.162, 1.385, 21.165], [4.662, 6.632, 21.172], [9.894, 8.065, 19.028], [9.909, 0.267, 21.464], [4.687, 4.262, 18.784], [6.41, 6.951, 22.99], [9.912, 6.953, 22.989], [4.668, 9.356, 20.978], [4.659, 4.104, 20.982], [2.911, 0.267, 21.463], [2.958, 5.134, 19.398], [9.884, 5.421, 19.242], [1.161, 1.38, 21.18], [0.973, 9.384, 18.786], [4.663, 8.101, 22.563], [8.38, 5.143, 17.15], [2.912, 9.394, 22.932], [8.162, 2.851, 22.559], [6.222, 1.173, 17.162], [7.707, 2.383, 17.945], [8.162, 4.109, 20.977], [6.416, 1.7, 22.988], [8.161, 8.102, 22.564], [9.91, 4.145, 22.934], [6.414, 0.264, 21.462], [4.732, 2.336, 18.249], [10.108, 2.915, 18.859], [8.9, 4.447, 15.159], [4.931, 8.877, 18.591], [8.359, 10.499, 17.152], [1.162, 2.853, 22.567], [3.146, 6.983, 15.622], [2.913, 5.515, 21.468], [9.907, 9.394, 22.936], [10.018, 3.987, 13.47], [2.168, 3.149, 17.59], [4.984, 5.248, 17.197], [5.504, 3.607, 14.429], [5.167, 7.988, 16.829], [2.288, 7.226, 17.085], [4.278, 0.042, 17.104], [8.305, 8.118, 17.015], [4.309, 9.472, 14.897], [0.842, 8.259, 16.97], [4.247, 4.74, 14.808], [1.916, 4.3, 14.929]]}, "structure_after_r2SCAN": {"cell_angstrom": [10.5, 10.5, 28.0], "elements": "O O O O O O O O O O Si O O Si O Si O Si Si Si O O Si O Si Si O O O O O O O O O Si Si Si Si O O O O Si Si Si Si O O O O O O Si O Si Si Si O Si Si O O O Si O O O O O O O O O Hf O O Hf O O O O Hf Hf O Hf Hf O O O O O O O Hf Hf Hf O O O Hf O O O O Hf O O O O O Hf Hf O O O O Hf O O O Hf Hf O O Hf Hf O O O Hf O Hf O O Hf Hf O Hf O Hf O O O O Ge O Ge O O Sr O O Sr", "tags": "1111110101100110011011001100011111101000000011001010110101000101010000002122121222221111211211111221122111122212122222112121221122222111112122111111111111", "positions_angstrom": [[6.013, 2.536, 15.463], [3.0, 7.029, 12.346], [9.206, 8.019, 12.73], [1.356, 0.55, 10.001], [9.701, 4.818, 10.962], [1.582, 4.957, 11.966], [4.453, 9.65, 6.771], [8.964, 9.927, 14.546], [8.537, 1.467, 6.322], [8.659, 7.19, 10.414], [2.074, 6.323, 11.232], [7.376, 3.233, 5.009], [0.946, 4.693, 7.011], [3.954, 2.31, 12.623], [5.86, -0.041, 10.483], [6.876, 3.673, 8.932], [5.668, 2.308, 6.534], [5.626, 10.219, 12.028], [1.719, 2.117, 10.352], [7.638, 4.477, 6.05], [7.41, 4.803, 9.932], [6.958, 2.128, 9.45], [7.037, 1.801, 5.794], [3.736, 7.984, 8.83], [8.046, 9.531, 15.867], [10.481, 10.302, 9.538], [4.227, 7.091, 6.423], [0.634, 2.072, 6.602], [2.06, 8.692, 6.904], [7.402, 8.143, 14.818], [5.193, 3.422, 12.696], [3.094, 5.926, 9.978], [7.012, 9.69, 12.676], [9.772, 9.652, 10.854], [0.76, 7.305, 11.029], [10.15, 5.696, 7.034], [9.791, 8.043, 11.215], [1.544, 3.213, 7.34], [5.978, 0.838, 9.181], [6.539, 0.26, 5.417], [0.088, 8.867, 8.736], [5.784, 6.479, 8.399], [7.687, 3.846, 7.548], [4.573, 2.698, 7.66], [4.546, 7.491, 12.291], [4.51, 6.727, 9.492], [0.469, 8.68, 7.154], [9.09, 5.178, 5.909], [5.251, 6.988, 10.906], [5.279, 3.87, 8.574], [4.459, 9.115, 12.212], [10.352, 9.984, 6.379], [3.166, 2.245, 11.136], [8.144, 8.895, 13.564], [9.738, 0.863, 8.509], [0.187, 4.087, 11.979], [5.798, 6.813, 6.792], [8.796, 5.65, 9.952], [4.536, 1.378, 8.616], [9.944, 0.983, 6.908], [3.575, 8.362, 7.241], [5.307, 7.231, 13.638], [6.461, 5.6, 5.963], [6.645, 10.37, 15.816], [6.073, 9.755, 6.634], [4.908, 0.935, 12.804], [9.519, 5.755, 8.528], [6.605, 8.215, 6.482], [3.15, 3.108, 6.999], [6.627, 10.364, 8.049], [1.504, 2.949, 8.928], [10.481, 7.232, 6.637], [4.897, 1.656, 21.122], [10.263, 6.202, 15.399], [1.395, 8.377, 22.512], [1.392, 9.631, 20.929], [6.792, 8.238, 19.146], [6.644, 5.793, 21.411], [10.075, 0.39, 19.261], [1.397, 6.906, 21.124], [6.643, 4.418, 22.882], [8.391, 9.633, 20.929], [10.144, 5.794, 21.412], [4.896, 3.126, 22.513], [10.007, 3.136, 16.006], [1.392, 4.587, 18.813], [9.97, 1.784, 17.453], [1.509, 6.06, 17.384], [8.394, 6.909, 21.122], [7.064, 4.964, 14.646], [2.963, 0.437, 19.327], [1.398, 4.38, 20.932], [6.583, 10.757, 18.931], [3.115, 8.374, 18.482], [3.173, 1.569, 17.766], [8.365, 9.417, 18.842], [9.999, 6.952, 17.303], [3.146, 1.978, 22.939], [3.144, 4.419, 22.89], [0.565, 2.633, 11.379], [8.48, 4.344, 18.796], [10.14, 1.979, 22.939], [3.146, 7.23, 22.94], [6.705, 5.156, 19.334], [2.983, 2.467, 13.861], [5.531, 6.625, 15.573], [1.296, 0.764, 17.327], [6.644, 9.67, 22.887], [8.395, 1.661, 21.113], [4.895, 6.908, 21.12], [10.133, 8.338, 18.973], [10.142, 0.543, 21.412], [4.898, 4.521, 18.74], [6.643, 7.227, 22.938], [10.144, 7.229, 22.938], [4.901, 9.632, 20.927], [4.892, 4.381, 20.931], [3.144, 0.544, 21.412], [3.18, 5.414, 19.354], [10.111, 5.7, 19.176], [1.394, 1.656, 21.129], [1.204, 9.654, 18.729], [4.896, 8.377, 22.511], [8.576, 5.42, 17.109], [3.145, 9.67, 22.88], [8.394, 3.127, 22.508], [6.445, 1.454, 17.107], [7.942, 2.646, 17.881], [8.395, 4.385, 20.926], [6.649, 1.976, 22.936], [8.394, 8.378, 22.513], [10.143, 4.421, 22.883], [6.647, 0.541, 21.411], [4.969, 2.597, 18.186], [10.33, 3.191, 18.83], [9.074, 4.684, 15.148], [5.167, 9.147, 18.558], [8.619, 10.747, 17.066], [1.394, 3.129, 22.516], [3.397, 7.299, 15.576], [3.145, 5.791, 21.416], [10.14, 9.67, 22.884], [10.097, 4.11, 13.46], [2.409, 3.423, 17.57], [5.192, 5.526, 17.174], [5.654, 3.852, 14.369], [5.408, 8.242, 16.819], [2.524, 7.504, 17.034], [4.501, 0.296, 17.066], [8.537, 8.369, 16.971], [4.502, 9.692, 14.91], [1.074, 8.531, 16.909], [4.409, 4.962, 14.824], [2.072, 4.498, 14.884]]}, "run_times": ["melt and quench of 2 cells with the learned potential PET-MAD, 64 runs (154 atoms): 1,842 to 5,367 s each on 4 vCPUs (AMD EPYC, Intel Xeon).", "r²SCAN relaxation, 128 runs (154 atoms): 109 to 813 s each on 16 vCPUs (AMD EPYC, Intel Xeon).", "HSE06 single point, 4 runs (154 atoms): 447 to 645 s each on 16 vCPUs (AMD EPYC)."]}